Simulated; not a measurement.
{"series": "Guests put into the same voids of amorphous WN, in which only the guest changes", "guest": "K", "host": "amorphous WN", "what": "One extra K atom, put in turn into each cell's roomiest void and the roomiest that lies 4.5 Å or more from that, and the lowest way that was found out of the place in which it comes to rest. That can be the site of a host atom, which it has pushed away. These are single hops, often uphill or with neighbours moving too, and not a path across the film.", "method": "Plane-wave PAW DFT in our DFT code, in neutral cells at the host's own lattice, with a Gaussian smearing of 0.1 eV and no vibrational terms. r²SCAN relaxed the atoms to about 0.025 eV/Å, and ran climbing-image elastic bands to 0.06, at the one k-point (¼, ¼, ¼) and without the program's default test that a top has only one unstable direction. Its energies are single points with a search for lower electronic states, on a shifted 2×2×2 mesh, with a smooth cutoff centred on 510 eV, and are extrapolated to no smearing. PBEsol and RPBE have the same structures, scaled to the host's volume in that functional, with no relaxation or search of their own, so a very low barrier can come out negative. They start from r²SCAN's state, or for a foreign guest from V to Ni afresh, with a moment on it.", "search": "The learned potential PET-MAD-S 1.6 let the guest fall, up to six times, to any lower state that it found within 2 Å or behind a barrier under 0.3 eV. It then pulled it in up to 16 directions until it rested in a well 2 Å or more away, and relaxed up to six of those paths. r²SCAN ran up to four of the lowest. From r²SCAN's start, another learned potential then made bands to up to 32 points around the guest, and r²SCAN ran up to three of the lowest. Where r²SCAN met a lower start, both searches proposed again from there, for up to six rounds in all. r²SCAN's lowest band from the last start that moves the guest 1.8 Å or more is given, with any that ends in a well preferred.", "definitions": "The solution energy is the cell's with the guest, less the host's and that of an atom of the guest's element. Where the host relaxed to a lower state once the guest was taken out, that state is the reference (host_settled_by_eV). The barrier is the path's top over its start, and the top over the element is the sum of those two. Any settling of the glass along the path counts in its top and end. Where the guest's resting place includes the chief moves of a still lower state, which the same cell reached once a guest was taken out in another run, that one is the reference (host_settled_in_another_run_by_eV). An element's reference is its crystal, relaxed in each functional: body-centred cubic K. A rate is (kT/h) exp(−barrier/kT), with that prefactor assumed, for a guest that is already at the start. It ignores the hop back, and so is no rate of diffusion. Neighbours lie within 0.45 Å of the sum of the two covalent radii. Charges and volumes are Bader's, and are null where the program warned of unstable basins at or beside the guest, and for Be, whose charges proved erratic. Moments are Hirshfeld's, and in a host that is otherwise no magnet a small one on the cell alone may be an artefact. atoms_near lists those within 3.6 Å of the guest, by their x, y and z from it in Å. band is at the one k-point, and gives each image's distance of the guest from its start in Å, and its energy in eV. Of the other bands, an unfinished one was usually stopped as too high, so its top is no saddle, and one to no well ends under 0.05 eV below its top. band's_warnings are the program's own codes. estimated_change_at_a_relaxed_volume_eV comes from the pressures and the bulk modulus, and isn't included in any value.", "lab_check": "This missed its check. It rests on three loose measurements of Cu's activation energy, with a mark of 25% on average. The last probably includes the energy of solution, and our mean top over the element is 58% under it. We found no value that we could use for amorphous Ta–N, Ta–Si–N, Ti–Si–N, W–N or a carbide. In 32 scored cases in metallic glasses the same barrier was on average 53% off, and too low in all. So these single hops' barriers and rates shouldn't be taken for those of long-range diffusion. No solution energy was checked.", "known_errors": "Sites differ, so in nitrides and carbides a case's mean solution energy has a standard error of about 0.24 eV (34% of its typical size), and its mean barrier one of 0.23 eV (18%). In other hosts those are 0.16 eV (26%) and 0.18 eV (16%). A missed path leaves a barrier too high, and a missed site leaves a solution energy too high and usually its barrier too low. A settling of the glass that no run exposed counts as binding, and leaves a solution energy too low. The later rounds of the search lowered the first round's top by over 0.1 eV in 161 of 791 voids. In 5% of hops the motion across the top is chiefly the host's, so the barrier of the guest's own step may differ. In 15 cases, a search twice as hard from another seed moved 90 solution energies by a mean of 0.24 eV (31% of their mean size): 22 down and 14 up by over 0.1 eV, and at worst by 2.0. It moved 88 barriers by a mean of 0.29 eV (22% of their mean size): 22 down and 24 up by over 0.1 eV, and at worst by 2.5. It moved those 15 cases' mean barriers by a mean of 0.16 eV (12% of their mean size). Going from the one k-point to the mesh moved 1309 barriers of voids and vacancies by a mean of 0.05 eV (5% of their mean size), and a 3×3×3 mesh then moved 16 voids' barriers by a mean of 0.02 eV (1% of their mean size). VASP's r²SCAN, on the same structures, differed from 23 barriers by a mean of 0.005 eV (0.5% of their mean size). The test of a top's order left 13 voids' barriers unchanged, 12 of them in metallic glasses. Three more, in trial cells of nitrides, gave no comparison, as the repeat found a lower start. No larger cell was tried.", "the_host": {"cells": "3 periodic cells with no surface, chosen from four or five for a low energy and no strong Bragg peak, though so small a cell can be partly ordered or demixed. Learned potentials quenched them from the melt (NEP89, under 1 GPa, at about 200 and 500 K/ps; PET-MAD-S 1.6 at about 300 K/ps), with springs to keep hot anions from pairing. The learned PET-MAD-S 1.6 annealed each briefly and kept whichever of 360 or more local disturbances, swaps of unlike atoms among them, lowered it, and r²SCAN relaxed it to about zero stress. Such a glass can still settle further, and a deposited film can be more porous, less pure or crystalline.", "atoms_in_a_cell": {"N": 56, "W": 56}, "in_r²SCAN_without_spin": {"density_g_cm3": 14.01, "one_cell's_rough_bulk_modulus_GPa": 280, "states_at_the_Fermi_level_per_eV_and_atom": 0.3, "mean_Bader_charges_e": {"N": -1.47, "W": 1.47}}}, "over_the_voids": {"solution_energy_eV": {"count": 6, "mean": {"PBEsol": 1.04, "RPBE": 1.57}, "r²SCAN's_range": [0.31, 1.8], "r²SCAN's_standard_error": 0.25, "methods'_agreement_beyond_0.05_eV": {"on_each_member's_sign": {"agree": 6, "disagree": 0}, "on_each_pair's_order": {"agree": 12, "disagree": 3}}}, "barrier_eV": {"count": 6, "mean": {"r²SCAN": 3.36, "PBEsol": 3.27, "RPBE": 3.02}, "r²SCAN's_range": [0.95, 7.42], "r²SCAN's_standard_error": 0.9, "methods'_agreement_beyond_0.05_eV": {"on_each_member's_sign": {"agree": 6, "disagree": 0}, "on_each_pair's_order": {"agree": 12, "disagree": 2, "too_close_to_tell": 1}}}, "top_over_the_element_eV": {"count": 6, "mean": {"r²SCAN": 4.49, "PBEsol": 4.32, "RPBE": 4.59}, "r²SCAN's_range": [2.51, 9.22], "r²SCAN's_standard_error": 1.02, "methods'_agreement_beyond_0.05_eV": {"on_each_member's_sign": {"agree": 6, "disagree": 0}, "on_each_pair's_order": {"agree": 15, "disagree": 0}}}}, "voids": [{"cell": 1, "solution_energy_eV": {"r²SCAN": 1.55, "PBEsol": 1.3, "RPBE": 2.2}, "barrier_eV": {"r²SCAN": 0.95, "PBEsol": 0.75, "RPBE": 0.67}, "top_over_the_element_eV": {"r²SCAN": 2.51, "PBEsol": 2.05, "RPBE": 2.87}, "end_over_start_eV": {"r²SCAN": 0.51, "PBEsol": 0.42, "RPBE": 0.28}, "log10_of_the_hop's_rate_per_s": {"100 °C": {"r²SCAN": 0.0, "PBEsol": 2.8, "RPBE": 3.9, "spread": 3.9}, "400 °C": {"r²SCAN": 6.0, "PBEsol": 7.6, "RPBE": 8.1, "spread": 2.1}}, "host_settled_in_another_run_by_eV": {"r²SCAN": 0.11}, "in_r²SCAN": {"start's_distance_from_the_void_Å": 0.7, "at_the_start": {"neighbours": {"N": {"count": 7, "shortest_Å": 2.49, "mean_Å": 2.63}, "W": {"count": 13, "shortest_Å": 2.88, "mean_Å": 3.46}}, "charge_e": 0.71, "volume_Å³": 13.6, "moment_μB": 0.0}, "host_atoms_displaced_over_1_Å_at_the_start": {"N": 1}, "rise_in_the_cell's_pressure_on_insertion_GPa": 1.8, "estimated_change_at_a_relaxed_volume_eV": {"solution_energy": -0.06, "barrier": -0.14}, "at_the_top": {"neighbours": {"N": {"count": 7, "shortest_Å": 2.29, "mean_Å": 2.67}, "W": {"count": 11, "shortest_Å": 2.88, "mean_Å": 3.43}}, "charge_e": 0.73, "volume_Å³": 14.7, "moment_μB": 0.0}, "moving_most_across_the_top": "the guest", "at_the_end": {"neighbours": {"N": {"count": 8, "shortest_Å": 2.31, "mean_Å": 2.64}, "W": {"count": 12, "shortest_Å": 2.81, "mean_Å": 3.42}}, "charge_e": 0.71, "volume_Å³": 13.4, "moment_μB": 0.0}, "jump_Å": 2.92, "neighbours_left_behind": 12, "other_atoms_that_moved_over_1_Å": ["W 1.2"], "band": [[0.0, 0.0], [0.1, 0.16], [0.0, 0.6], [0.1, 0.38], [0.1, 0.49], [0.1, 0.39], [0.4, 0.6], [1.0, 0.86], [1.9], [2.6, 0.84], [2.9, 0.63]], "other_bands'_tops_eV": ["1.87", "4.95 (unfinished)"], "moved_with_spin": false, "rise_in_the_cell's_pressure_from_start_to_top_GPa": 1.64}}, {"cell": 1, "solution_energy_eV": {"r²SCAN": 1.8, "PBEsol": 1.82, "RPBE": 2.26}, "barrier_eV": {"r²SCAN": 7.42, "PBEsol": 7.28, "RPBE": 6.78}, "top_over_the_element_eV": {"r²SCAN": 9.22, "PBEsol": 9.1, "RPBE": 9.04}, "end_over_start_eV": {"r²SCAN": 5.08, "PBEsol": 5.12, "RPBE": 4.71}, "log10_of_the_hop's_rate_per_s": {"100 °C": {"r²SCAN": -87.3, "PBEsol": -85.5, "RPBE": -78.7, "spread": 8.6}, "400 °C": {"r²SCAN": -42.4, "PBEsol": -41.4, "RPBE": -37.7, "spread": 4.7}}, "in_r²SCAN": {"start's_distance_from_the_void_Å": 1.0, "at_the_start": {"neighbours": {"N": {"count": 7, "shortest_Å": 2.36, "mean_Å": 2.59}, "W": {"count": 13, "shortest_Å": 2.95, "mean_Å": 3.46}}, "charge_e": 0.72, "volume_Å³": 13.6, "moment_μB": 0.0}, "host_atoms_displaced_over_1_Å_at_the_start": {"N": 3, "W": 2}, "rise_in_the_cell's_pressure_on_insertion_GPa": 2.66, "estimated_change_at_a_relaxed_volume_eV": {"solution_energy": -0.09, "barrier": -0.5}, "at_the_top": {"neighbours": {"N": {"count": 5, "shortest_Å": 2.31, "mean_Å": 2.57}, "W": {"count": 13, "shortest_Å": 2.4, "mean_Å": 3.38}}, "charge_e": 0.56, "volume_Å³": 13.1, "moment_μB": 0.0, "atoms_near": "N -0.20 -0.85 2.14; N 0.06 0.96 -2.12; N 1.23 -1.76 -0.98; W -0.91 2.14 -0.61; W 0.45 -2.33 0.93; W 2.05 -0.08 -1.94; N 0.48 2.62 0.98; W -2.20 -0.33 1.90; N -2.27 1.56 1.19; W 0.97 0.49 3.01; N 2.42 -1.63 1.55; W -3.24 0.93 -0.81; N 2.56 1.90 -1.37; N -0.82 -3.43 -0.18; N -3.44 -0.76 0.44; W 2.45 2.55 0.59"}, "moving_most_across_the_top": "the guest", "at_the_end": {"neighbours": {"N": {"count": 7, "shortest_Å": 2.43, "mean_Å": 2.56}, "W": {"count": 11, "shortest_Å": 2.63, "mean_Å": 3.17}}, "charge_e": 0.56, "volume_Å³": 11.8, "moment_μB": 0.0}, "jump_Å": 3.95, "neighbours_left_behind": 14, "other_atoms_that_moved_over_1_Å": ["N 1.7", "N 1.1", "W 1.0"], "band": [[0.0, 0.0], [0.0, 0.63], [0.0, 1.78], [0.1, 1.88], [0.8, 3.24], [1.8, 5.77], [2.8, 7.46], [3.5, 6.53], [3.8, 5.64], [4.0, 5.45], [4.0, 5.22]], "other_bands'_tops_eV": ["9.33"], "moved_with_spin": false, "rise_in_the_cell's_pressure_from_start_to_top_GPa": 3.85}}, {"cell": 2, "doubts": ["Some of these results are doubtful; see the notes after them."], "solution_energy_eV": {"r²SCAN": 0.31, "PBEsol": 0.14, "RPBE": 0.85}, "barrier_eV": {"r²SCAN": 2.91, "PBEsol": 2.77}, "top_over_the_element_eV": {"r²SCAN": 3.22, "PBEsol": 2.91, "RPBE": 3.38}, "end_over_start_eV": {"r²SCAN": 2.63, "PBEsol": 2.45, "RPBE": 2.28}, "log10_of_the_hop's_rate_per_s": {"100 °C": {"r²SCAN": -26.4, "PBEsol": -24.6, "RPBE": -21.3, "spread": 5.1}, "400 °C": {"r²SCAN": -8.6, "PBEsol": -7.6, "RPBE": -5.8, "spread": 2.8}}, "in_r²SCAN": {"start's_distance_from_the_void_Å": 1.3, "at_the_start": {"neighbours": {"N": {"count": 8, "shortest_Å": 2.47, "mean_Å": 2.79}, "W": {"count": 12, "shortest_Å": 2.95, "mean_Å": 3.52}}, "charge_e": 0.76, "volume_Å³": 15.0, "moment_μB": 0.0}, "host_atoms_displaced_over_1_Å_at_the_start": {"N": 1, "W": 1}, "rise_in_the_cell's_pressure_on_insertion_GPa": 2.63, "estimated_change_at_a_relaxed_volume_eV": {"solution_energy": -0.12, "barrier": -0.14}, "at_the_top": {"neighbours": {"N": {"count": 6, "shortest_Å": 2.26, "mean_Å": 2.66}, "W": {"count": 9, "shortest_Å": 2.78, "mean_Å": 3.33}}, "charge_e": 0.69, "volume_Å³": 14.5, "moment_μB": 0.0}, "moving_most_across_the_top": "the guest", "at_the_end": {"neighbours": {"N": {"count": 7, "shortest_Å": 2.37, "mean_Å": 2.62}, "W": {"count": 12, "shortest_Å": 2.71, "mean_Å": 3.41}}, "charge_e": 0.67, "volume_Å³": 13.1, "moment_μB": 0.0}, "jump_Å": 3.24, "neighbours_left_behind": 14, "other_atoms_that_moved_over_1_Å": [], "band": [[0.0, 0.0], [0.1, 0.17], [0.1, 0.15], [0.2, 0.49], [0.2, 0.39], [0.2, 0.2], [0.4, 0.62], [1.4, 1.98], [2.3, 2.9], [3.0, 2.64], [3.2, 2.6]], "proposed_paths_that_gave_no_band": 1, "moved_with_spin": false, "rise_in_the_cell's_pressure_from_start_to_top_GPa": 1.32}, "notes_on_the_results": {"doubts": ["The guest was still finding lower places when its search ended, so fewer ways out of the last were tried."]}}, {"cell": 2, "doubts": ["Some of these results are doubtful; see the notes after them."], "solution_energy_eV": {"r²SCAN": 0.48, "PBEsol": 0.07, "RPBE": 0.79}, "barrier_eV": {"r²SCAN": 2.51, "PBEsol": 2.52}, "top_over_the_element_eV": {"r²SCAN": 2.99, "PBEsol": 2.59, "RPBE": 3.32}, "end_over_start_eV": {"r²SCAN": 2.48, "PBEsol": 2.58, "RPBE": 2.54}, "log10_of_the_hop's_rate_per_s": {"100 °C": {"r²SCAN": -21.0, "PBEsol": -21.1, "RPBE": -21.3, "spread": 0.3}, "400 °C": {"r²SCAN": -5.7, "PBEsol": -5.7, "RPBE": -5.8, "spread": 0.1}}, "in_r²SCAN": {"start's_distance_from_the_void_Å": 1.6, "at_the_start": {"neighbours": {"N": {"count": 8, "shortest_Å": 2.55, "mean_Å": 2.86}, "W": {"count": 11, "shortest_Å": 2.93, "mean_Å": 3.5}}, "charge_e": 0.73, "volume_Å³": 15.4, "moment_μB": 0.0}, "host_atoms_displaced_over_1_Å_at_the_start": {"N": 6, "W": 3}, "rise_in_the_cell's_pressure_on_insertion_GPa": 2.41, "estimated_change_at_a_relaxed_volume_eV": {"solution_energy": -0.1, "barrier": -0.04}, "at_the_top": {"neighbours": {"N": {"count": 5, "shortest_Å": 2.32, "mean_Å": 2.51}, "W": {"count": 11, "shortest_Å": 2.6, "mean_Å": 3.35}}, "charge_e": 0.66, "volume_Å³": 13.8, "moment_μB": 0.0, "atoms_near": "N 1.41 -0.04 -1.84; N 2.09 -0.27 1.01; N -2.12 0.26 -1.29; N -0.85 1.26 2.01; W -2.38 0.85 0.61; N -1.71 -2.30 0.15; W -0.72 0.16 -2.82; W 1.26 -1.80 1.92; W 3.07 0.68 -0.48; W -1.37 -0.50 2.87; W 1.09 0.97 3.01; W 2.54 -1.76 -1.59; N -0.15 3.55 0.08; W -0.39 -3.50 -0.61"}, "moving_most_across_the_top": "the guest", "at_the_end": {"neighbours": {"N": {"count": 5, "shortest_Å": 2.36, "mean_Å": 2.51}, "W": {"count": 11, "shortest_Å": 2.73, "mean_Å": 3.26}}, "charge_e": 0.63, "volume_Å³": 13.4, "moment_μB": 0.0}, "jump_Å": 2.56, "neighbours_left_behind": 10, "other_atoms_that_moved_over_1_Å": ["N 2.1"], "band": [[0.0, 0.0], [0.1, 0.05], [0.2, 0.33], [0.2, 0.6], [0.3, 0.25], [0.6, 0.53], [0.8, 1.0], [1.3, 1.98], [1.9, 2.54], [2.5, 2.41], [2.6, 2.45]], "band's_warnings": ["neb_end_point"], "other_bands'_tops_eV": ["4.43 (unfinished)"], "proposed_paths_that_gave_no_band": 1, "moved_with_spin": false, "rise_in_the_cell's_pressure_from_start_to_top_GPa": 0.5}, "notes_on_the_results": {"doubts": ["The end lies under 0.05 eV below the top, on the band or in the single points, so the guest may fall straight back."]}}, {"cell": 3, "doubts": ["Some of these results are doubtful; see the notes after them."], "solution_energy_eV": {"r²SCAN": 1.34, "PBEsol": 1.54, "RPBE": 1.85}, "barrier_eV": {"r²SCAN": 3.86, "PBEsol": 3.46, "RPBE": 3.3}, "top_over_the_element_eV": {"r²SCAN": 5.2, "PBEsol": 5.0, "RPBE": 5.15}, "end_over_start_eV": {"r²SCAN": 0.63, "PBEsol": 0.38, "RPBE": 0.15}, "log10_of_the_hop's_rate_per_s": {"100 °C": {"r²SCAN": -39.3, "PBEsol": -33.8, "RPBE": -31.7, "spread": 7.6}, "400 °C": {"r²SCAN": -15.8, "PBEsol": -12.7, "RPBE": -11.6, "spread": 4.2}}, "in_r²SCAN": {"start's_distance_from_the_void_Å": 0.8, "at_the_start": {"neighbours": {"N": {"count": 10, "shortest_Å": 2.44, "mean_Å": 2.8}, "W": {"count": 14, "shortest_Å": 2.86, "mean_Å": 3.39}}, "charge_e": 0.69, "volume_Å³": 13.3, "moment_μB": 0.0}, "host_atoms_displaced_over_1_Å_at_the_start": {"N": 1}, "rise_in_the_cell's_pressure_on_insertion_GPa": 4.42, "estimated_change_at_a_relaxed_volume_eV": {"solution_energy": -0.29, "barrier": -0.06}, "at_the_top": {"neighbours": {"N": {"count": 8, "shortest_Å": 2.36, "mean_Å": 2.65}, "W": {"count": 16, "shortest_Å": 2.82, "mean_Å": 3.63}}, "charge_e": 0.73, "volume_Å³": 13.7, "moment_μB": 0.0, "atoms_near": "N 1.76 -0.55 -1.48; N -1.80 1.75 0.02; N -0.67 -2.20 -1.00; N 1.07 2.33 0.61; N -0.55 0.31 2.63; N -1.16 1.01 -2.27; N 2.15 -1.56 0.95; W -0.77 2.18 1.63; N -2.38 -1.22 1.07; W 1.31 -2.56 -0.63; W -3.14 0.32 0.04; W -1.09 -2.98 0.85; W 3.04 1.80 0.41; W 2.41 1.39 -2.23; W 3.49 -0.73 -0.43"}, "moving_most_across_the_top": "W, 5.9 Å from the guest", "at_the_end": {"neighbours": {"N": {"count": 7, "shortest_Å": 2.4, "mean_Å": 2.59}, "W": {"count": 11, "shortest_Å": 2.94, "mean_Å": 3.38}}, "charge_e": 0.71, "volume_Å³": 13.6, "moment_μB": 0.0}, "jump_Å": 3.08, "neighbours_left_behind": 13, "other_atoms_that_moved_over_1_Å": ["W 3.2", "N 3.0", "W 2.4", "W 1.1", "N 1.0"], "band": [[0.0, 0.0], [0.1, 0.47], [0.3, 1.74], [0.4, 2.83], [0.6, 3.3], [0.9, 3.74], [0.9, 2.94], [0.6, 1.63], [1.5, 1.91], [2.8, 0.97], [3.1, 0.7]], "other_bands'_tops_eV": ["3.96 (unfinished)", "4.24 (unfinished)"], "proposed_paths_that_gave_no_band": 1, "moved_with_spin": false, "rise_in_the_cell's_pressure_from_start_to_top_GPa": 0.43}, "notes_on_the_results": {"doubts": ["The motion across the top is chiefly that of other atoms, so the barrier of the hopping atom's own step may differ."]}}, {"cell": 3, "doubts": ["Some of these results are doubtful; see the notes after them."], "barrier_eV": {"PBEsol": 2.87, "RPBE": 2.29}, "end_over_start_eV": {"PBEsol": 2.23, "RPBE": 1.84}, "log10_of_the_hop's_rate_per_s": {"100 °C": {"r²SCAN": -21.2, "PBEsol": -25.8, "RPBE": -18.0, "spread": 7.8}, "400 °C": {"r²SCAN": -5.8, "PBEsol": -8.3, "RPBE": -4.0, "spread": 4.3}}, "in_r²SCAN": {"start's_distance_from_the_void_Å": 1.1, "at_the_start": {"neighbours": {"N": {"count": 7, "shortest_Å": 2.59, "mean_Å": 2.76}, "W": {"count": 11, "shortest_Å": 2.94, "mean_Å": 3.45}}, "charge_e": 0.73, "volume_Å³": 14.9, "moment_μB": 0.0, "atoms_near": "N 0.42 0.22 2.55; N -2.27 -1.14 0.72; N 1.52 -1.97 0.89; N -0.96 2.10 -1.31; N -0.58 -2.47 -1.22; N 1.97 -1.20 -1.61; W 0.79 2.06 1.94; W 0.28 -1.29 -2.64; N 2.14 1.33 -1.93; W 2.05 -0.89 2.29; W -1.16 0.93 -2.86; N -0.75 -2.47 2.12; W -1.59 -3.02 0.50; W -1.56 3.13 0.15; W -3.28 -1.03 -0.94; N 2.25 2.69 0.76"}, "host_atoms_displaced_over_1_Å_at_the_start": {"N": 3, "W": 1}, "rise_in_the_cell's_pressure_on_insertion_GPa": 6.66, "estimated_change_at_a_relaxed_volume_eV": {"solution_energy": -0.66, "barrier": -0.94}, "at_the_top": {"neighbours": {"N": {"count": 7, "shortest_Å": 2.61, "mean_Å": 2.78}, "W": {"count": 12, "shortest_Å": 2.98, "mean_Å": 3.53}}, "charge_e": 0.74, "volume_Å³": 15.3, "moment_μB": 0.0}, "moving_most_across_the_top": "W, 5.2 Å from the guest", "at_the_end": {"neighbours": {"N": {"count": 6, "shortest_Å": 2.34, "mean_Å": 2.63}, "W": {"count": 13, "shortest_Å": 2.76, "mean_Å": 3.46}}, "charge_e": 0.69, "volume_Å³": 14.6, "moment_μB": 0.0}, "jump_Å": 2.97, "neighbours_left_behind": 12, "other_atoms_that_moved_over_1_Å": ["W 2.3", "N 1.3", "N 1.1"], "band": [[0.0, 0.0], [0.1, 0.24], [0.1, 0.71], [0.1, 1.9], [0.2, 2.5], [0.2, 1.73], [0.2, 1.23], [0.3, 0.76], [0.8, 0.91], [1.9, 2.0], [3.0, 1.96]], "band's_warnings": ["neb_end_point"], "moved_with_spin": false, "rise_in_the_cell's_pressure_from_start_to_top_GPa": 3.74}, "notes_on_the_results": {"doubts": ["The motion across the top is chiefly that of other atoms, so the barrier of the hopping atom's own step may differ."]}}], "run_times": ["a search for paths on the learned potential PET-MAD-S 1.6 (113 atoms): 3,778 s on 16 vCPUs (AMD EPYC).", "r²SCAN relaxations and elastic bands in our DFT code, for a guest in a void, 9 runs (112 to 113 atoms): 216 to 2,291 s each on 16 vCPUs (AMD EPYC, AMD EPYC 9755, Intel Xeon, Intel Xeon 6975P-C).", "searches for saddles and their ends with a learned potential, and not DFT, 9 runs (113 atoms): 12 to 123 s each on one shared H100.", "r²SCAN relaxations and elastic bands in our DFT code, for a guest in a void, 3 runs (113 atoms): 39 to 114 s each on one H100.", "searches for lower electronic states, and single points in r²SCAN, PBEsol and RPBE, in our DFT code, 6 runs (113 atoms): 2,397 to 5,860 s each on 16 vCPUs (AMD EPYC 9755, Intel Xeon).", "a search for paths on the learned potential PET-MAD-S 1.6, 4 runs (113 atoms): 1,890 to 4,192 s each on 4 vCPUs (AMD EPYC, Intel Xeon).", "r²SCAN relaxation of an element's crystal in our DFT code (1 atoms): 8 s on 8 vCPUs (AMD EPYC).", "PBEsol relaxation of an element's crystal in our DFT code (1 atoms): 7 s on 8 vCPUs (AMD EPYC).", "RPBE relaxation of an element's crystal in our DFT code (1 atoms): 8 s on 8 vCPUs (AMD EPYC).", "searches for lower electronic states, and single points in r²SCAN, PBEsol and RPBE, in our DFT code (112 atoms): 30 s on one H200.", "searches for lower electronic states, and single points in r²SCAN, PBEsol and RPBE, in our DFT code, 2 runs (112 atoms): 30 to 36 s each on one H100."]}